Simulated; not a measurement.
{"formula": "LuPO4", "space_group": "I4_1/amd", "property": "the elastic constants, and the bulk, shear and Young's moduli, in a hybrid", "method": {"name": "small strains in a hybrid, starting from the crystal as relaxed in PBE0", "program": "dft", "run_in": "PBE0", "as_run": ["The DFT code strained the relaxed crystal in PBE0. Its stresses are corrected for a coarse k-mesh by runs of r²SCAN."], "by_quantity": ["bulk modulus: PBE0, Hill's mean"], "in_general": "The crystal is strained slightly along each independent direction, in the hybrid that relaxed it and its own magnetic order. Each cell's atoms are relaxed on a coarse k-mesh, and r²SCAN's change of stress on a fine one corrects for that, except in a magnetic or correlated insulator, or where a strain nearly closes r²SCAN's gap. The moduli are Hill's means at 0 K. The DFT code relaxes the crystal and each strained cell's atoms, and gives the stresses. Our own scripts combine them and fit the constants."}, "notes": ["The DFT code strained the relaxed crystal in PBE0. Its stresses are corrected for a coarse k-mesh by runs of r²SCAN."], "caution": "Some of these results are doubtful; see the notes after them.", "values": {"bulk_modulus_in_GPa": 154, "shear_modulus_in_GPa": 73, "Young's_modulus_in_GPa": 189}, "structure": {"origin_choice": 2, "cell": {"a": 6.825, "c": 5.953}, "sites": [["Lu", "4a", 0, 0.75, 0.125], ["P", "4b", 0, 0.25, 0.375], ["O", "16h", 0, 0.0745, 0.2131]], "relaxed_in": "PBE0", "starting_structure": "a measured one from the Crystallography Open Database"}, "notes_on_the_results": {"notes": ["Elastic constants in GPa (atoms relaxed under strains of about 1%, x along a and y in the plane of a and b): C₁₁ = 284, C₁₂ = 30.5, C₁₃ = 103, C₃₃ = 394, C₄₄ = 83.4, C₆₆ = 23.3.", "A polycrystal, by Hill's mean: bulk modulus 154 GPa, shear modulus 72.9 GPa, Young's modulus 189 GPa, Poisson's ratio 0.30. The crystal is so anisotropic that the mean is only a rough guide, since Reuss's and Voigt's bounds put the shear modulus between 59.4 and 86.3 GPa.", "Held at PBE0's lattice and not its own, and with its atoms relaxed, r²SCAN gives a bulk modulus of 155 GPa and a shear modulus of 74.5 GPa."]}, "run_times": {"this_calculation": ["r²SCAN relaxation in a fixed cell for the elastic constants, 3 runs (12 atoms, 5×5×5 k-mesh): from 9 s (3 steps) to 12 s (4 steps) on 4 vCPUs (AMD EPYC), summing to 33 s.", "r²SCAN relaxation in a fixed cell for the elastic constants, 2 runs (12 atoms, 5×5×5 k-mesh, 5 steps): 7 to 12 s each on 16 vCPUs.", "PBE0 relaxation in a fixed cell for the elastic constants, 4 runs (12 atoms, 3×3×3 k-mesh): from 9 s (2 steps) to 29 s (3 steps) on 16 vCPUs, summing to 67 s.", "r²SCAN single point for the elastic constants, 8 runs (12 atoms): from 3 s (3×3×3 k-mesh) to 10 s (5×5×5 k-mesh) on 4 vCPUs, summing to 42 s.", "Together these used 28 vCPU-minutes."]}}